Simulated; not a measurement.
{"subject": "Segregation of Ti in place of W to the (114)[1-10] symmetric tilt boundary of WSi2 (C11b)", "series": ["Guests in place of W at the (114)[1-10] symmetric tilt boundary of WSi2 (C11b), in which the guest changes", "Ti in place of W at the grain boundaries of WSi2 (C11b), in which the boundary changes"], "method": "Plane-wave PAW r²SCAN, at a cutoff of 360 eV, with no spin–orbit coupling, zero-point energy or entropy. The periodic cell has 144 sites and one guest for every 0.82 nm² of the boundary, 9.1 Å from its images. Its size is fixed, and its second boundary, whose atoms are held, is 12.0 Å away. The learned potential PET-MAD proposed forms at the boundary from 37 starts. r²SCAN relaxed 5 of those forms, mostly the likeliest to be lowest. The perfect crystal, in a cell of 81 sites, was searched likewise. Throughout, the perfect crystal included, the guest replaces one W atom. It may prefer another sort of site, which isn't compared here. A guest beside a vacancy wasn't tried, and a large one may lie lower there. Relaxations ran to 0.015 eV/Å, looser than the program's default, on 4 k-points with a Gaussian smearing of 0.25 eV. Each energy is a single point on 29 k-points, at a smearing of 0.15 eV, with a search for lower electronic states, extrapolated to no smearing. In those the program solves a few k-points and interpolates to the rest, which isn't its default, and the search's trials take a coarser mesh. The other cells' meshes are about as dense. The other methods are such single points on r²SCAN's lowest structures, scaled to their own volume of WSi2: PBEsol (330 eV, lengths × 0.9988) and RPBE (330 eV, lengths × 1.011). Neighbours are an element's atoms up to 1.25 times as far as its nearest. A segregation energy is a form's energy less that of the guest's lowest form in the perfect crystal, so a negative one means that the boundary binds it. The perfect crystal's lowest form was also relaxed in r²SCAN in a cell of 432 sites. That changes its lowest energy by -0.06 eV in r²SCAN, -0.05 eV in PBEsol and -0.04 eV in RPBE, and the segregation energies count from there. Whether the guest would dissolve or precipitate isn't tested.", "known_errors": "In our tests on 6 cases in conducting compounds, twice the area moved the lowest segregation energy by 0.03 eV on average (3% of the mean size, and at most 0.05 eV), and the change in the work of separation by 0.02 eV on average (2% of the mean size, and at most 0.03 eV). Harder searches on other potentials found a form over 0.05 eV lower, in the bulk or at the boundary, in 1 of 20 random cases, and on the faces in 1 of 20. The wider cells were of NiAl, RuAl and TiN, the searches were in those, ZrN and TaN, and neither had a silicide or an antisite. In MoSi2 and WSi2 a defect's energy can converge slowly with the cell's size. So a weak binding's sign may differ at a lower coverage. ", "lab_check": "Too few measurements could be compared to pass or fail our segregation energies in conducting compounds. Against the only one, a loosely measured free energy in NiAl, r²SCAN bound the guest too strongly, by 438% of the measured size.", "clean_boundary": {"method": "r²SCAN", "crystal": "C11b", "disorientation_deg": 81.48, "energy_J_m2": 2.038, "excess_volume_A": 0.17, "work_of_separation_J_m2": 3.56, "roomiest_hole_radius_A": 2.04, "roomiest_hole_radius_in_the_bulk_A": 1.74, "repeat_in_coincidence_cells": 1, "found_by": "A search of 1,028 trials on interatomic potentials, ranked by the learned PET-MAD, varied the grains' slide, the boundary's number of atoms and its repeat, at the crystal's composition. r²SCAN relaxed the lowest candidates, and this is the lowest of those that ended soundly, or the simplest that ties with it. Another form lies within 3% of its energy."}, "in_the_perfect_crystal": [{"form": "in place of W", "r²SCAN": {"site_without_the_guest": {"neighbours": "10 Si at a mean 2.61 Å and 4 W at a mean 3.21 Å", "Voronoi_volume_A3": 13.4}, "guest_to_neighbours_A": {"Si": [2.58, 2.58, 2.6, 2.6, 2.6, 2.6, 2.6, 2.6, 2.6, 2.6], "W": [3.23, 3.23, 3.23, 3.23]}, "guest_Voronoi_volume_A3": 13.2, "largest_move_of_the_host_A": 0.03, "guest_Bader_charge_e": 1.18}}], "at_the_boundary": [{"form": "in place of W, 0.6 Å from the plane", "such_places_per_nm2": 3.68, "r²SCAN": {"site_without_the_guest": {"neighbours": "10 Si at a mean 2.64 Å and 4 W at a mean 3.33 Å", "Voronoi_volume_A3": 14.2}, "guest_to_neighbours_A": {"Si": [2.53, 2.56, 2.6, 2.61, 2.67, 2.68, 2.7, 2.71, 2.73, 2.9], "W": [2.98, 3.0, 3.48, 3.63]}, "guest_Voronoi_volume_A3": 14.4, "largest_move_of_the_host_A": 0.08, "guest_Bader_charge_e": 1.28, "segregation_energy_eV": -0.71}}, {"form": "in place of W, 2.1 Å from the plane (the roomiest site)", "such_places_per_nm2": 3.68, "r²SCAN": {"site_without_the_guest": {"neighbours": "9 Si at a mean 2.61 Å and 5 W at a mean 3.23 Å", "Voronoi_volume_A3": 14.2}, "guest_to_neighbours_A": {"Si": [2.52, 2.56, 2.57, 2.59, 2.6, 2.64, 2.65, 2.67, 2.68], "W": [2.98, 3.18, 3.2, 3.27, 3.43]}, "guest_Voronoi_volume_A3": 14.1, "largest_move_of_the_host_A": 0.13, "guest_Bader_charge_e": 1.22, "segregation_energy_eV": -0.4}}, {"form": "in place of W, 1.1 Å from the plane", "such_places_per_nm2": 3.68, "r²SCAN": {"site_without_the_guest": {"neighbours": "8 Si at a mean 2.55 Å and 5 W at a mean 3.31 Å", "Voronoi_volume_A3": 14.1}, "guest_to_neighbours_A": {"Si": [2.44, 2.47, 2.51, 2.61, 2.62, 2.64, 2.64, 2.67], "W": [3.01, 3.19, 3.21, 3.31, 3.71]}, "guest_Voronoi_volume_A3": 14.5, "largest_move_of_the_host_A": 0.08, "guest_Bader_charge_e": 1.21, "segregation_energy_eV": -0.17}}, {"form": "in place of W, 2.5 Å from the plane", "such_places_per_nm2": 3.68, "r²SCAN": {"site_without_the_guest": {"neighbours": "10 Si at a mean 2.64 Å and 4 W at a mean 3.21 Å", "Voronoi_volume_A3": 13.9}, "guest_to_neighbours_A": {"Si": [2.54, 2.58, 2.58, 2.59, 2.61, 2.61, 2.65, 2.65, 2.66, 2.9], "W": [3.11, 3.21, 3.25, 3.26]}, "guest_Voronoi_volume_A3": 13.9, "largest_move_of_the_host_A": 0.05, "guest_Bader_charge_e": 1.24, "segregation_energy_eV": -0.14}}, {"form": "in place of W, 3.6 Å from the plane (the tightest site)", "such_places_per_nm2": 3.68, "r²SCAN": {"site_without_the_guest": {"neighbours": "10 Si at a mean 2.62 Å and 4 W at a mean 3.21 Å", "Voronoi_volume_A3": 13.5}, "guest_to_neighbours_A": {"Si": [2.49, 2.56, 2.6, 2.6, 2.61, 2.62, 2.63, 2.63, 2.63, 2.67], "W": [3.15, 3.21, 3.25, 3.25]}, "guest_Voronoi_volume_A3": 13.3, "largest_move_of_the_host_A": 0.15, "guest_Bader_charge_e": 1.21, "segregation_energy_eV": -0.09}}], "lowest_form": {"segregation_energy_eV": {"r²SCAN": -0.71, "PBEsol": -0.58, "RPBE": -0.58}, "agreement": "The methods agree on the sign. In r²SCAN, PBEsol and RPBE the boundary binds the guest. They span 0.13 eV, or 18% of the largest."}, "cohesion": {"method": "The cell is parted at the weakest cut that was found for the clean boundary (others may be as weak) by 13 Å of vacuum, with a dipole correction, and relaxed. The change in the work of separation is the guest's energy on the faces less that in its lowest form at the boundary (Rice and Wang's measure), so a positive one strengthens it and a negative one embrittles it. This is ideal brittle parting, with no plasticity, and it matters only as far as the guest gathers there. r²SCAN relaxed 2 of the potential's forms on the faces.", "lab_check": "Too few measurements could be compared to pass or fail our changes to cohesion in conducting compounds. r²SCAN had the right sign for 0 of 2 guests that mechanical tests find to strengthen NiAl's boundaries, or for 2 of 2 with the guest left where the cut finds it. No other compound was checked.", "with_the_guest_in_its_lowest_form_on_or_just_under_either_face": {"form": "in place of W, 0.9 Å beneath the outermost plane of a face that ends in Si, though open to the vacuum", "r²SCAN": {"site_without_the_guest": {"neighbours": "7 Si at a mean 2.56 Å and 2 W at a mean 3.09 Å"}, "guest_to_neighbours_A": {"Si": [2.53, 2.54, 2.55, 2.58, 2.7, 2.74, 2.74], "W": [3.13, 3.14]}, "largest_move_of_the_host_A": 0.09, "guest_Bader_charge_e": 1.36, "change_in_work_function_eV": -0.01, "segregation_energy_eV": -1.01}, "change_in_work_of_separation_eV_per_guest": {"r²SCAN": -0.3, "PBEsol": -0.26, "RPBE": -0.27}, "at_this_coverage": {"r²SCAN": {"J_m2": -0.06, "percent_of_the_clean_work": -1.7}}, "agreement": "The methods agree on the sign. In r²SCAN, PBEsol and RPBE it lowers the work of separation of the boundary. They span 0.04 eV, or 13% of the largest."}, "with_the_guest_left_where_that_cut_finds_it": "the same form"}, "structure": {"about": "The lowest form at the boundary, relaxed in r²SCAN, in Å, from the guest outwards. The boundary is normal to z.", "cell": [[6.813, -5.988, 0.0], [6.813, 5.988, 0.0], [0.0, 0.0, 24.01]], "atoms": "Ti 0.00 0.00 0.00; Si 2.08 0.87 1.15; Si -0.41 -2.46 0.58; Si -2.25 0.58 -1.16; Si -0.83 2.45 -0.36; Si -0.29 -0.81 2.53; Si 0.44 -1.00 -2.45; Si -0.23 1.75 2.04; Si 0.42 1.61 -2.14; Si 2.37 0.65 -1.18; Si -2.51 0.85 1.19; W -1.75 -1.80 -1.61; W 1.93 -1.66 1.60; W -2.61 -1.67 1.59; W 2.74 -1.79 -1.57; Si 1.48 -3.46 -0.29; Si -1.84 -0.14 -3.56; Si 1.88 3.58 0.54; Si 1.98 0.03 3.57; W -1.90 2.43 -3.03; Si -2.55 0.02 3.58; Si 2.69 -0.13 -3.56; W 2.00 2.60 3.03; W 0.47 4.18 -1.58; Si -2.67 3.59 0.55; W 4.51 0.10 0.05; W -0.27 -3.39 3.06; Si 3.80 2.53 -0.30; W 0.42 0.73 -4.53; W -0.33 4.31 1.57; W -0.29 0.89 4.53; W -4.66 0.11 0.09; W 0.37 -3.55 -3.06; W 2.66 2.45 -3.05; W -2.54 2.61 3.04; Si -4.11 -1.02 -2.39; Si -4.17 1.63 -2.11; Si 4.26 -0.81 2.54; Si 4.31 1.76 2.07; Si 1.99 -2.53 4.03; Si -1.87 -2.67 -4.03; Si 0.39 3.31 -4.01; Si -0.19 -5.11 1.17; Si -0.27 3.45 4.01; Si -0.28 -1.67 5.03; Si 0.41 -1.83 -5.00; Si -2.54 -2.53 4.02; Si 0.07 -5.36 -1.20; Si -4.77 1.77 2.07; Si 2.67 -2.67 -4.01; Si -4.83 -0.82 2.55; Si 4.93 1.62 -2.13; Si 4.96 -1.03 -2.42; Si -1.86 1.59 -5.48; Si 1.99 1.74 5.51; W -4.13 0.72 -4.50; W 4.26 0.89 4.53; Si 2.68 1.59 -5.48; Si -2.55 1.74 5.51; W -1.86 -0.99 -6.01; W 1.99 -0.83 6.00; W -2.55 -0.83 6.00; W 2.68 -0.99 -6.01; W -4.82 0.89 4.54; W 4.95 0.72 -4.51; Si -4.13 -1.82 -5.00; Si -1.87 4.16 -4.99; Si 4.26 -1.67 5.03; Si 0.41 2.43 -6.50; Si -0.28 -4.25 5.52; Si 0.41 -0.15 -6.98; Si -0.28 0.01 7.01; Si -0.28 2.58 6.53; Si 0.41 -4.40 -5.48; Si -4.82 -1.68 5.03; Si -6.39 -0.14 -3.56; Si 6.53 0.02 3.57; Si 1.99 -3.40 6.53; Si -1.86 -3.56 -6.50; Si -2.55 -3.40 6.53; W 0.41 5.00 -6.00; Si 2.68 -3.56 -6.49; W -0.28 5.15 6.00; W -0.28 -2.54 7.50; W 0.41 -2.71 -7.48; Si -4.14 -0.15 -6.97; Si 4.26 0.01 7.01; Si -1.87 0.71 -7.99; Si 2.00 0.85 7.99; W -1.86 3.28 -7.48; Si -2.54 0.85 7.99; Si 2.67 0.71 -7.99; W 1.99 3.45 7.50; Si -4.82 0.01 7.01; Si 4.95 -0.15 -6.97; W 2.68 3.28 -7.48; W -2.55 3.45 7.50; Si -1.86 -1.84 -8.44; Si 1.97 -1.68 8.45; Si -2.57 -1.68 8.45; Si 2.68 -1.84 -8.44; W 0.40 1.56 -8.97; W -0.25 1.73 8.97; Si 0.41 4.14 -8.44; Si -0.30 4.31 8.45; Si -0.27 -5.14 7.99; Si 0.41 -1.01 -9.46; Si 0.40 -5.28 -7.99; Si -0.31 -0.79 9.59; W -4.15 1.56 -8.97; W 4.30 1.73 8.97; W -4.79 1.73 8.97; W 4.94 1.56 -8.97; Si -4.13 -1.00 -9.46; Si 2.01 2.55 9.88; Si -1.91 2.40 -9.94; Si -0.26 -3.44 9.88; Si -2.53 2.55 9.88; Si 4.23 -0.79 9.59; Si 2.63 2.40 -9.94; Si 0.36 -3.59 -9.94; W -1.81 -0.16 -10.42; W 1.91 -0.01 10.42; Si 4.96 -1.01 -9.46; W -2.63 -0.01 10.42; W 2.73 -0.16 -10.42; Si -4.85 -0.79 9.59; Si -2.20 -2.43 10.82; Si -1.94 -2.69 -10.83; Si 0.33 3.30 -10.83; Si 2.34 -2.43 10.82; Si 0.07 3.56 10.82; Si 2.60 -2.69 -10.83; Si 0.52 0.59 -11.45; Si -1.36 1.66 11.68; W 0.20 -1.91 -11.94; Si -4.02 0.59 -11.45; W -6.35 -0.16 -10.42; Si 3.18 1.66 11.68; W 6.45 -0.01 10.42; Si 0.91 -4.33 11.68; Si 5.07 0.59 -11.45; W -2.07 4.07 -11.94; W -4.34 -1.91 -11.94"}, "run_times": ["relaxations with the learned potential PET-MAD, which propose the guest's sites, 3 runs (81 to 144 atoms): 64 to 136 s each on 16 vCPUs (Intel Xeon).", "r²SCAN relaxation, 14 runs (81 to 144 atoms): 35 to 481 s each on 8 vCPUs (AMD EPYC, Intel Xeon).", "r²SCAN single point, with a search for lower electronic states, in the DFT code, 4 runs (81 atoms): 218 to 828 s each on 8 vCPUs (AMD EPYC, Intel Xeon).", "PBEsol stresses of the perfect crystal, for its lattice, in the DFT code (3 atoms): 22 s on 16 vCPUs (AMD EPYC).", "PBEsol single point, with a search for lower electronic states, in the DFT code, 4 runs (81 atoms): 87 to 191 s each on 8 vCPUs (AMD EPYC, Intel Xeon).", "RPBE stresses of the perfect crystal, for its lattice, in the DFT code (3 atoms): 25 s on 16 vCPUs (AMD EPYC).", "RPBE single point, with a search for lower electronic states, in the DFT code, 4 runs (81 atoms): 119 to 217 s each on 8 vCPUs (AMD EPYC, Intel Xeon).", "r²SCAN single point, with a search for lower electronic states, in the DFT code, 8 runs (144 atoms): 311 to 790 s each on 16 vCPUs (AMD EPYC, Intel Xeon).", "PBEsol single point, with a search for lower electronic states, in the DFT code, 4 runs (144 atoms): 166 to 1,020 s each on 16 vCPUs (AMD EPYC, Intel Xeon).", "RPBE single point, with a search for lower electronic states, in the DFT code, 4 runs (144 atoms): 223 to 1,331 s each on 16 vCPUs (Intel Xeon).", "r²SCAN relaxation (432 atoms): 17 s on one H100.", "r²SCAN single point, with a search for lower electronic states, in the DFT code, 2 runs (432 atoms): 55 to 112 s each on one H100.", "PBEsol single point, with a search for lower electronic states, in the DFT code, 2 runs (432 atoms): 28 to 29 s each on one H100.", "RPBE single point, with a search for lower electronic states, in the DFT code, 2 runs (432 atoms): 31 to 33 s each on one H100."]}